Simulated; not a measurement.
{"formula": "Mg2Al3CrS8", "space_group": "R-3m", "property": "lattice thermal conductivity", "of": {"temperature_K": 300}, "method": {"name": "the phonons' Boltzmann equation with three-phonon, four-phonon and isotope scattering but none by spins, and wave-like tunnelling between branches, on forces from r²SCAN", "program": "The DFT code, phono3py 4.13 and FourPhonon 1.3, with our own scripts for the force constants", "known_error": "In our test of r²SCAN near 300 K on 44 crystals that are bonded in three dimensions, it lay typically 13% above single crystals' measured values and 50% above polycrystals', and one in ten was off by a factor of 2. None of those was a metal or a magnet, or held hydrogen."}, "notes": ["The conductivity is a mean over directions, for the perfect lattice as it is at 0 K, whether or not that survives to this temperature.", "The force constants were fitted to the forces in 46 randomly displaced supercells, with Born charges found by perturbation theory with PBEsol+U, on the crystal as relaxed in that, with a U of 2.8 eV on Cr.", "The forces are those of the antiferromagnetic state that was calculated, at 0 K. Heat that the spins carry is left out, and so is their scattering of phonons. That scattering would lower the lattice's part, above all where the spins are disordered. In our test at 300 K, MnF₂, MnO and MnTe, and NiO and Fe₂O₃ with a U, came out at 0.7 to 1.4 times their measured conductivities, but Cr₂O₃ at 3.4 times.", "The strongest bonds set the cubic forces' share, which says little of a loosely held atom.", "The carriers' medians are weighted by the heat that each mode carries, and that of the free path needn't be the product of the other two. These medians follow whichever modes still carry the heat, so more scattering can raise them.", "Branches are counted from the lowest at each wavevector.", "The phonons' mesh has 729 wavevectors, and a listed mode's share of the heat is that of all its equivalent wavevectors together. The modes nearest Γ also stand for the longer waves that the mesh misses, so their shares, and those of the lowest frequencies, depend on the mesh.", "Tunnelling between branches is in the conductivity, and is left out of the shares of the heat and of the medians.", "The crystal is taken as perfectly ordered, and any mixing of its elements on one kind of site, as in a solid solution, would usually lower the conductivity, and greatly if their masses differ widely.", "An element's sites are numbered in the order in which the structure lists them.", "The heat capacity and the diffusivity too are the vibrations' alone.", "Wavevectors q are in the reciprocal axes of the conventional cell.", "The remaining notes are on the crystal's structure and ground state.", "r²SCAN can choose the wrong magnetic order, or give one to a crystal that really has none."], "caution": "The crystal's structure or ground state is in some doubt; see the notes after the results.", "values": {"conductivity_W_per_m_K": 12, "conductivity_by_axis_W_per_m_K": {"a": 12, "b": 12, "c": 14}, "isotopically_pure_conductivity_W_per_m_K": 12, "conductivity_in_100_nm_grains_W_per_m_K": 6.7, "conductivity_by_axis_within_one_100_nm_grain_W_per_m_K": {"a": 6.4, "b": 6.4, "c": 7.2}, "frequency_below_which_heat_is_carried_in_100_nm_grains_cm-1": {"50%": 97, "90%": 260}, "percent_of_heat_by_the_lowest_three_branches_in_100_nm_grains": 61, "lattice_thermal_diffusivity_mm2_per_s": 6.5, "isochoric_heat_capacity_MJ_per_m3_K": 1.9, "heat_carriers": {"median_free_path_nm": 86, "median_speed_km_per_s": 3.9, "median_lifetime_ps": 17, "percent_of_heat_capacity_that_carries_half_the_heat": 0.81}, "frequency_below_which_heat_is_carried_cm-1": {"50%": 69, "90%": 211}, "percent_of_heat_by_frequency_cm-1": {"0 to 50": 36, "50 to 100": 35, "100 to 150": 11, "150 to 200": 7, "200 to 250": 4, "250 to 300": 4, "over 300": 3}, "percent_of_heat_by_branch": {"1": 22, "2": 34, "3": 22, "4": 1, "5": 2, "6": 4, "7 to 42": 16}, "modes_that_carry_the_most_heat": [{"branch": 3, "at": "q = (1/9, 0, 0)", "equivalent_wavevectors": 6, "frequency_cm-1": 44, "speed_km_per_s": 7.5, "lifetime_ps": 54, "percent_of_heat": 5.5}, {"branch": 2, "at": "q = (1/9, 0, 0)", "equivalent_wavevectors": 6, "frequency_cm-1": 24, "speed_km_per_s": 4.2, "lifetime_ps": 110, "percent_of_heat": 3.6}, {"branch": 2, "at": "q = (1/9, 0, 1/3)", "equivalent_wavevectors": 6, "frequency_cm-1": 38, "speed_km_per_s": 4.6, "lifetime_ps": 88, "percent_of_heat": 3.2}, {"branch": 1, "at": "q = (1/9, 0, 0)", "equivalent_wavevectors": 6, "frequency_cm-1": 20, "speed_km_per_s": 3.6, "lifetime_ps": 130, "percent_of_heat": 3.0}, {"branch": 2, "at": "q = (0, 1/9, 1/3)", "equivalent_wavevectors": 6, "frequency_cm-1": 39, "speed_km_per_s": 4.3, "lifetime_ps": 91, "percent_of_heat": 2.9}, {"branch": 3, "at": "q = (0, 0, 1/3)", "equivalent_wavevectors": 2, "frequency_cm-1": 48, "speed_km_per_s": 7.5, "lifetime_ps": 69, "percent_of_heat": 2.9}, {"branch": 3, "at": "q = (1/9, 0, 1/3)", "equivalent_wavevectors": 6, "frequency_cm-1": 64, "speed_km_per_s": 7.1, "lifetime_ps": 28, "percent_of_heat": 2.4}, {"branch": 1, "at": "q = (0, 1/9, 1/3)", "equivalent_wavevectors": 6, "frequency_cm-1": 36, "speed_km_per_s": 4.5, "lifetime_ps": 65, "percent_of_heat": 2.3}], "heat_capacity_weighted_anharmonic_linewidth_percent_of_frequency": 1.1, "cubic_forces_at_classical_thermal_displacements_percent_of_harmonic": 16, "four_phonon_percent_of_heat_carrying_phonons_scattering": 4, "tunnelling_percent_of_conductivity": 3}, "structure": {"cell": {"a": 7.184, "c": 17.699}, "sites": [["Mg", "6c", 0, 0, 0.3742], ["Al", "9d", 0.5, 0, 0.5], ["Cr", "3a", 0, 0, 0], ["S", "6c", 0, 0, 0.238], ["S", "18h", 0.1507, 0.8493, 0.0876]], "relaxed_in": "r²SCAN", "starting_structure": "a calculated one from the Materials Project"}, "ground_state": {"method": "r²SCAN", "program": "dft", "energy_above_hull_meV_per_atom": 12, "magnetic_order": "antiferromagnetic"}, "notes_on_the_results": {"notes": ["The conductivity would be 4% higher without four-phonon scattering, and unchanged in the relaxation-time approximation.", "Our own correction for the longest sound waves, which phono3py's mesh samples poorly, gives 13% of the conductivity.", "The grains' walls are taken to scatter every phonon. The conductivity in grains includes 0.39 W/(m K) of tunnelling, which was calculated again with the walls' scattering added to the modes' widths. The values by axis within one grain include tunnelling.", "Tunnelling isn't calculated again for the mean values without four-phonon scattering and with one isotope of each element, but is held at 0.42 W/(m K).", "By the fitted force constants, the lowest optical mode at Γ is 139 cm⁻¹, with 48% of its kinetic energy on S (27% on S2 and 21% on S1), 28% on Al and 24% on Cr; and the lowest mode of the waves that double the cell, at q = (1/2, 0, 1/2), is 74 cm⁻¹, moving the atoms mostly along c, with 57% of its kinetic energy on S (48% on S2), 19% on Al and 17% on Cr. A mode can be low because its atoms are heavy, so these shares needn't show which atom is held most loosely.", "A separate calculation of its harmonic spectrum, by frozen waves, found no imaginary mode at its own wavevectors.", "The remaining notes are on the crystal's structure and ground state.", "Without a U, the gap in r²SCAN of a compound with moments on an open d shell can be several times too narrow."]}, "run_times": {"this_property": ["Drawing of randomly displaced supercells: 2 s on 4 vCPUs (AMD EPYC).", "r²SCAN single point, 50 runs (spin-polarised): from 22 s (84 atoms, 6 k-points) to 83 s (140 atoms, 2×2×2 k-mesh) on 16 vCPUs (AMD EPYC), summing to 37 min.", "PBEsol+U single point (28 atoms, 25 k-points, spin-polarised): 13 s on 4 vCPUs (AMD EPYC).", "PBEsol+U single point (28 atoms, 108 k-points, spin-polarised): 12 s on 16 vCPUs (AMD EPYC).", "PBEsol+U relaxation (28 atoms, 25 k-points, spin-polarised, 5 steps): 9 s on 16 vCPUs (AMD EPYC).", "PBEsol+U single point with band energies, 3 runs (28 atoms, 108 k-points, spin-polarised): from 17 s (bands at 22 k-points) to 20 s (bands at 20 k-points) on 16 vCPUs (AMD EPYC), summing to 55 s.", "PBEsol+U DFPT permittivity and Born charges with their ground state (28 atoms, 32 k-points, further k-points of its own for the field's response, spin-polarised): 1.7 min on 16 vCPUs (AMD EPYC).", "phono3py and FourPhonon, phonon Boltzmann transport with three-phonon scattering and randomly sampled four-phonon processes, after a fit of force constants to given forces (14 atoms, 729 three-phonon q-points): 4.4 min on 16 vCPUs (AMD EPYC).", "Together these used 12 vCPU-hours."]}}